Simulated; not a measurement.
{"formula": "Rh2ZrAl", "space_group": "Fm-3m", "property": "magnetic ground state among collinear orders", "method": {"name": "r²SCAN", "program": "dft", "known_error": "On metals with no moment on V to Ni or in an f shell in our tests, it told rightly whether a magnet has a net moment or is an antiferromagnet in 4 of 7, gave moments to 7 of 18 that have no magnetic order, and made weak magnets' moments several times too large. Its competing phases and elements may have used any of our builds. Put on one zero, their energies agreed within 0.13 meV per atom in nine of ten, but about one magnetic run in fifty ended in another state."}, "caution": "Some of these results are doubtful; see the notes after them.", "structure": {"cell": {"a": 6.296}, "sites": [["Rh", "8c", 0.25, 0.25, 0.25], ["Zr", "4a", 0, 0, 0], ["Al", "4b", 0.5, 0.5, 0.5]], "relaxed_in": "r²SCAN", "starting_structure": "a calculated one from the Materials Project"}, "values": {"magnetic_order": "none", "kind_of_order_is_decided_in_this_method": true, "net_moment_μB_per_formula_unit": 0.0, "list_of_orders": [{"order": "parallel spins (0.2 μB on Rh)", "energy_meV_per_magnetic_atom": -1.0}, {"order": "no moments", "energy_meV_per_magnetic_atom": 0}]}, "ground_state": {"method": "r²SCAN", "program": "dft", "energy_above_hull_meV_per_atom": 20}, "notes_on_the_results": {"notes": ["By their coarse meshes of k-points, the list's energies can be several meV off.", "The crystal lies 20 meV per atom above another structure of this formula, one from OQMD in space group I4/mmm.", "No state is clearly lower than this one, of those found from eight collinear starts. The list's distances and energies, per Rh, are from rougher runs with fewer k-points, on the structure relaxed from parallel spins. With the two compared states relaxed and with the full k-points, the lowest of them lies 0.1 meV per Rh below this state, which is too little to count."]}}